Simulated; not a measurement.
{"material": "amorphous SiO₂/largely crystalline HfO₂ with an oxide layer of 75% Ga and 25% La", "family": "dipole layers between amorphous silica and largely crystalline hafnia", "design": {"dopant": "Ga", "codopant": "La", "share": 25}, "added_cations_1e14_per_cm2": {"Ga": 5.44, "La": 1.81}, "method": "Learned potentials made this structure. NEP89 quenched the two films, and PET-MAD relaxed them, and then, with every mass set to 25 u, melted the middle of the stack at 5000 K, held it at 3200 K for 4.5 ps, cooled it to 1400 K in 9 ps and then to 100 K, and relaxed it. r²SCAN at 500 eV (PAW, Γ point, dipole correction) then relaxed it for up to 12 steps, towards 0.12 eV/Å. Atoms tagged 0 stayed where the potentials put them, and those tagged 2 moved as one body. The undoped stacks' and crystalline oxides' values were calculated beforehand in the DFT code, with the same PAW files. A threshold shift is the vacuum step of a blank, which is the same stack with a layer of HfO₂, less this stack's.", "check_against_measurements": "This method missed its check: for six elements, differences between mean shifts were 0.32 V off, where 0.25 was allowed and predicting no change gives 0.44. That supports a large change's direction, and not its size. The other quantities are unchecked. No measured shift was compared for Ga.", "limits": "There is no silicon channel, gate metal or fixed charge, and the layer was put at the interface by hand. The potentials have no explicit long-range electrostatics. PET-MAD's energies favour large dipoles more than r²SCAN's do, so it probably exaggerates differences between layers. The slab's free faces can set its gap. The melt's height is fixed by an assumed volume for each oxide, which the added thickness mostly repeats.", "note": "This is one small glass. Its step scatters from glass to glass by 0.6 to 1.2 V, depending on the layer, so only the mean of many is a prediction. A state's shares are as the DFT code divides it among the atoms, and another division would give other shares.", "zero_of_the_shifts": "The blank only adds HfO₂ to HfO₂, which should shift nothing, yet its vacuum step lies 0.26 ± 0.05 V from that of the stack with no layer, for an unknown cause. So the zero of these shifts is unsure by about that much, and those from the blank were mostly more negative than the measured ones. This layer's mean shift is negative from the blank and positive from the stack with no layer, so the calculation doesn't show which way it moves a threshold.", "threshold_shift_of_all_cells_V": {"mean": -0.151, "standard_error": 0.07, "cells": 128, "mean_from_the_stack_with_no_layer": 0.114}, "r2SCAN": {"vacuum_step_hafnia_less_silica_eV": -0.898, "slab_gap_eV": 4.17, "highest_filled_state_shares": {"Si": 0.0, "O": 0.95, "Hf": 0.05, "La": 0.0, "Ga": 0.0}, "lowest_empty_state_shares": {"Si": 0.01, "O": 0.43, "Hf": 0.51, "La": 0.02, "Ga": 0.03}, "threshold_shift_V": -1.077, "largest_force_left_eV_per_angstrom": 0.104, "dopants": {"Ga": {"effective_coordination_number": 4.23, "oxygen_bond_angstrom": 1.868, "share_of_its_oxygens_on_Si": 0.4, "share_of_its_oxygens_on_Hf": 0.55}, "La": {"effective_coordination_number": 6.12, "oxygen_bond_angstrom": 2.498, "share_of_its_oxygens_on_Si": 0.38, "share_of_its_oxygens_on_Hf": 0.46}}, "Si_O_Si_bridges": 41, "oxygens_on_one_Si": 14, "O_O_bonds": 0}, "structure_from_the_learned_potentials": {"cell_angstrom": [10.5, 10.5, 29.0], "elements": "Si Si O O O Si O Si Si O O Si O O Si O O O O O O Si O O Si Si Si Si O O O Si O O O O Si O Si O O O O O Si O O O Si O O Si O Si O O Si O O O Si O Si O O O O O Si O Si O O O O Hf O Hf O Hf O O Hf O Hf Hf O O Hf O O O Hf O Hf O Hf O O O Hf O Hf O Hf Hf O Hf O O O O O O O O O O O O Hf O O O O Hf Hf O O Hf O O O Hf Hf Hf O Hf O O Hf O O O La O O Ga Ga O O O O O O Ga Ga O La Ga O O Ga O", "tags": "01101100010001111011011010111101100111011111110010010011101000001100010021211111222212222112121221111122111221211121212122121212122221222111221111111111111111111111", "positions_angstrom": [[5.265, 9.789, 6.29], [7.396, 5.855, 9.268], [0.717, 7.188, 14.957], [4.364, 3.748, 6.695], [8.456, 5.261, 10.43], [10.193, 6.591, 16.164], [2.082, 4.79, 7.346], [4.171, 7.804, 8.304], [0.012, 1.104, 7.017], [5.52, 9.412, 10.808], [4.382, 6.175, 8.023], [0.307, 8.926, 6.026], [2.952, 1.602, 7.5], [2.026, 7.12, 12.61], [9.025, 8.189, 11.445], [0.635, 9.312, 13.557], [6.842, 7.939, 14.549], [5.263, 8.869, 7.668], [8.184, 2.744, 9.611], [9.186, 9.699, 11.915], [6.665, 4.502, 8.816], [3.878, 9.692, 10.545], [1.785, 2.912, 9.254], [0.81, 10.486, 6.129], [9.754, 10.218, 13.347], [8.231, 9.89, 6.263], [0.759, 7.677, 13.361], [6.001, 7.863, 11.137], [3.059, 1.086, 14.214], [9.914, 1.267, 13.028], [0.596, 0.721, 8.515], [5.185, 3.544, 18.936], [8.468, 3.476, 14.027], [3.448, 6.298, 5.654], [4.139, 8.991, 5.364], [7.507, 7.75, 11.8], [3.082, 1.06, 12.588], [5.989, 3.372, 10.958], [2.056, 1.378, 8.833], [3.322, 10.038, 12.036], [9.356, 8.113, 9.875], [1.721, 1.69, 11.943], [6.306, 6.97, 9.779], [6.04, 1.513, 15.088], [9.332, 3.898, 10.029], [4.322, 1.99, 12.172], [1.498, 8.148, 5.235], [10.365, 4.466, 8.822], [0.37, 2.43, 12.474], [6.758, 9.815, 5.604], [2.825, 8.132, 7.445], [6.532, 3.08, 9.5], [8.307, 6.558, 8.115], [2.994, 7.885, 5.838], [3.665, 8.232, 9.804], [3.071, 0.354, 9.678], [4.887, 3.514, 12.138], [8.932, 0.849, 6.654], [9.882, 7.239, 12.514], [9.318, 9.075, 5.336], [3.603, 5.219, 6.915], [0.397, 2.699, 6.907], [4.455, 2.186, 7.302], [5.073, 0.924, 6.465], [3.69, 4.583, 12.03], [10.173, 3.348, 11.316], [5.297, 2.321, 8.701], [10.45, 8.149, 7.444], [1.056, 3.74, 8.016], [5.116, 7.098, 12.219], [9.045, 8.014, 8.274], [8.076, 9.159, 7.696], [2.047, 5.777, 23.705], [5.406, 7.131, 19.771], [9.043, 5.777, 23.702], [7.476, 6.616, 19.754], [4.035, 9.285, 15.243], [3.589, 6.215, 19.607], [0.126, 3.81, 18.505], [7.604, 0.024, 19.284], [9.036, 2.967, 23.761], [2.042, 0.526, 23.711], [0.294, 1.818, 23.339], [0.298, 0.565, 21.756], [10.295, 0.955, 17.575], [9.05, 9.656, 22.242], [9.048, 0.528, 23.713], [0.293, 3.291, 21.953], [3.795, 7.066, 23.338], [1.581, 1.496, 18.709], [5.442, 4.516, 20.183], [5.544, 8.216, 23.765], [8.486, 3.461, 18.436], [5.54, 0.526, 23.698], [0.375, 8.645, 19.679], [7.303, 0.559, 21.755], [2.046, 4.404, 22.234], [8.913, 4.702, 20.109], [2.232, 4.585, 19.764], [2.084, 9.715, 20.181], [7.776, 9.106, 16.008], [5.742, 7.321, 16.777], [9.04, 4.402, 22.236], [7.281, 5.813, 21.756], [0.285, 5.548, 19.504], [5.203, 8.651, 18.29], [1.697, 7.067, 19.915], [5.538, 4.406, 22.238], [2.047, 2.969, 23.762], [9.468, 7.145, 19.64], [2.045, 8.219, 23.764], [9.162, 9.704, 20.175], [3.709, 10.19, 17.81], [5.428, 10.173, 19.848], [7.299, 8.537, 21.953], [8.84, 1.696, 19.221], [5.54, 5.774, 23.716], [1.212, 3.536, 16.259], [3.783, 0.557, 21.75], [3.461, 7.549, 18.094], [5.546, 9.648, 22.235], [5.538, 2.967, 23.762], [0.53, 9.507, 17.94], [3.796, 8.533, 21.945], [5.844, 3.971, 13.356], [3.79, 1.817, 23.332], [4.566, 0.632, 15.952], [3.792, 3.281, 21.937], [6.67, 4.676, 15.626], [7.294, 7.066, 23.34], [0.298, 8.537, 21.943], [0.299, 5.814, 21.751], [7.288, 3.287, 21.943], [3.4, 0.578, 19.567], [0.298, 7.07, 23.334], [2.047, 9.655, 22.236], [3.799, 5.81, 21.754], [2.141, 3.259, 18.037], [6.481, 2.791, 18.372], [7.363, 5.389, 18.201], [7.29, 1.82, 23.334], [9.05, 8.217, 23.765], [7.251, 8.491, 18.829], [4.449, 4.725, 17.943], [7.6, 5.76, 13.686], [9.483, 5.357, 15.438], [3.96, 2.502, 19.171], [5.923, 5.522, 16.984], [6.808, 3.048, 14.679], [8.768, 10.019, 14.59], [3.359, 2.172, 16.561], [9.156, 2.599, 16.692], [0.846, 0.727, 15.928], [0.593, 6.389, 17.491], [0.79, 3.184, 13.868], [1.896, 2.121, 15.254], [5.075, 7.766, 14.996], [6.081, 9.983, 16.916], [2.096, 8.687, 16.451], [9.927, 3.562, 15.246], [9.066, 7.699, 16.428], [8.568, 10.403, 17.471], [3.601, 6.204, 12.871], [3.952, 6.42, 14.655]]}, "structure_after_r2SCAN": {"cell_angstrom": [10.5, 10.5, 29.0], "elements": "Si Si O O O Si O Si Si O O Si O O Si O O O O O O Si O O Si Si Si Si O O O Si O O O O Si O Si O O O O O Si O O O Si O O Si O Si O O Si O O O Si O Si O O O O O Si O Si O O O O Hf O Hf O Hf O O Hf O Hf Hf O O Hf O O O Hf O Hf O Hf O O O Hf O Hf O Hf Hf O Hf O O O O O O O O O O O O Hf O O O O Hf Hf O O Hf O O O Hf Hf Hf O Hf O O Hf O O O La O O Ga Ga O O O O O O Ga Ga O La Ga O O Ga O", "tags": "01101100010001111011011010111101100111011111110010010011101000001100010021211111222212222112121221111122111221211121212122121212122221222111221111111111111111111111", "positions_angstrom": [[5.265, 9.789, 6.29], [7.387, 5.864, 9.262], [0.623, 7.425, 14.957], [4.364, 3.748, 6.695], [8.442, 5.291, 10.417], [10.036, 6.838, 16.104], [2.082, 4.79, 7.346], [4.171, 7.804, 8.304], [0.012, 1.104, 7.017], [5.51, 9.46, 10.782], [4.382, 6.175, 8.023], [0.307, 8.926, 6.026], [2.952, 1.602, 7.5], [2.06, 7.304, 12.695], [9.017, 8.298, 11.427], [0.59, 9.496, 13.513], [6.648, 8.246, 14.508], [5.263, 8.869, 7.668], [8.159, 2.755, 9.638], [9.126, 9.819, 11.881], [6.665, 4.502, 8.816], [3.869, 9.724, 10.556], [1.794, 2.914, 9.246], [0.81, 10.486, 6.129], [9.673, 10.355, 13.319], [8.231, 9.89, 6.263], [0.74, 7.856, 13.356], [6.004, 7.915, 11.099], [2.921, 1.221, 14.22], [9.817, 1.409, 13.024], [0.596, 0.721, 8.515], [4.929, 3.889, 18.917], [8.345, 3.703, 13.969], [3.448, 6.298, 5.654], [4.139, 8.991, 5.364], [7.505, 7.831, 11.767], [3.016, 1.136, 12.597], [5.927, 3.404, 10.958], [2.056, 1.378, 8.833], [3.328, 10.119, 12.048], [9.355, 8.172, 9.864], [1.645, 1.717, 11.932], [6.307, 7.001, 9.753], [5.906, 1.727, 15.073], [9.308, 3.928, 10.014], [4.236, 2.099, 12.202], [1.498, 8.148, 5.235], [10.365, 4.466, 8.822], [0.325, 2.519, 12.457], [6.758, 9.815, 5.604], [2.825, 8.132, 7.445], [6.513, 3.091, 9.521], [8.307, 6.558, 8.115], [2.994, 7.885, 5.838], [3.662, 8.258, 9.802], [3.063, 0.369, 9.682], [4.814, 3.614, 12.121], [8.932, 0.849, 6.654], [9.901, 7.387, 12.485], [9.318, 9.075, 5.336], [3.603, 5.219, 6.915], [0.397, 2.699, 6.907], [4.455, 2.186, 7.302], [5.073, 0.924, 6.465], [3.627, 4.695, 11.958], [10.166, 3.416, 11.284], [5.297, 2.321, 8.701], [10.45, 8.149, 7.444], [1.056, 3.74, 8.016], [5.135, 7.128, 12.173], [9.045, 8.014, 8.274], [8.076, 9.159, 7.696], [1.76, 6.21, 23.674], [5.156, 7.496, 19.74], [8.756, 6.21, 23.671], [7.224, 6.96, 19.691], [3.847, 9.501, 15.272], [3.338, 6.577, 19.571], [-0.117, 4.158, 18.466], [7.346, 0.371, 19.159], [8.749, 3.4, 23.73], [1.755, 0.959, 23.68], [0.007, 2.251, 23.308], [0.011, 0.998, 21.725], [10.078, 1.3, 17.517], [8.762, 10.089, 22.211], [8.761, 0.961, 23.682], [0.006, 3.724, 21.922], [3.508, 7.5, 23.307], [1.363, 1.856, 18.623], [5.124, 4.906, 20.142], [5.257, 8.65, 23.734], [8.262, 3.806, 18.379], [5.253, 0.959, 23.667], [0.09, 9.02, 19.692], [7.016, 0.992, 21.724], [1.759, 4.837, 22.203], [8.651, 5.07, 20.064], [1.977, 4.958, 19.72], [1.806, 10.121, 20.15], [7.596, 9.347, 15.991], [5.57, 7.6, 16.761], [8.753, 4.835, 22.205], [6.994, 6.246, 21.724], [0.037, 5.914, 19.453], [4.954, 8.965, 18.239], [1.437, 7.449, 19.864], [5.251, 4.84, 22.207], [1.76, 3.402, 23.731], [9.214, 7.505, 19.572], [1.758, 8.652, 23.733], [8.87, 10.081, 20.135], [3.48, 10.53, 17.761], [5.163, 10.515, 19.806], [7.012, 8.97, 21.922], [8.61, 2.03, 19.129], [5.253, 6.208, 23.685], [0.98, 3.769, 16.217], [3.496, 0.99, 21.719], [3.224, 7.871, 18.02], [5.259, 10.081, 22.204], [5.25, 3.4, 23.731], [0.263, 9.863, 17.95], [3.509, 8.966, 21.914], [5.736, 4.127, 13.341], [3.503, 2.25, 23.3], [4.39, 0.904, 15.918], [3.505, 3.714, 21.906], [6.554, 4.849, 15.665], [7.007, 7.499, 23.309], [0.011, 8.97, 21.912], [0.012, 6.247, 21.72], [7.0, 3.72, 21.912], [3.164, 0.924, 19.525], [0.011, 7.504, 23.302], [1.76, 10.088, 22.205], [3.512, 6.243, 21.723], [1.924, 3.622, 17.991], [6.238, 3.103, 18.426], [7.084, 5.699, 18.173], [7.003, 2.253, 23.303], [8.763, 8.65, 23.734], [7.022, 8.819, 18.752], [4.198, 5.018, 17.871], [7.358, 6.004, 13.716], [9.348, 5.618, 15.341], [3.698, 2.856, 19.158], [5.674, 5.78, 16.901], [6.722, 3.242, 14.684], [8.697, 10.134, 14.562], [3.198, 2.488, 16.494], [8.928, 2.915, 16.632], [0.682, 0.986, 15.899], [0.394, 6.657, 17.455], [0.721, 3.336, 13.815], [1.762, 2.367, 15.217], [4.895, 8.024, 15.001], [5.893, 10.283, 16.912], [1.807, 9.107, 16.435], [9.781, 3.815, 15.182], [8.888, 7.93, 16.363], [8.359, 10.723, 17.379], [3.595, 6.286, 12.86], [4.084, 6.468, 14.615]]}, "run_times": ["melt and quench of 2 cells with the learned potential PET-MAD, 64 runs (164 atoms): 2,254 to 5,695 s each on 4 vCPUs (AMD EPYC, Intel Xeon).", "r²SCAN relaxation, 128 runs (164 atoms): 129 to 1,368 s each on 16 vCPUs (AMD EPYC, Intel Xeon).", "HSE06 single point, 4 runs (164 atoms): 398 to 776 s each on 16 vCPUs (AMD EPYC)."]}